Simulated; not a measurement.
{"material": "amorphous B₅₀Y₂₈Mg₂₂ oxide", "family": "silicate glasses and oxynitrides", "design": {"base": "B", "second": "Mg", "second_percent": 22, "third": "Y", "third_percent": 28, "fourth": null, "fourth_percent": 0, "nitrogen": 0}, "nominal_atomic_percent": {"B": 20.92, "Mg": 9.21, "O": 58.16, "Y": 11.72}, "method": "One cell of this glass, which learned potentials quenched from the melt and DFT then relaxed. One cell's values scatter about the glass's. Springs kept the hot anions from pairing. So fast a quench leaves more disorder than a real glass has, and the composition may really crystallise or unmix. VASP then calculated the cells in r²SCAN+rVV10 at one k-point, without spin. A cell counts as relaxed if no force is over 0.15 eV/Å. A learned potential proposes how the ions follow a strain or a field, and directions in which it slides are pinned. That can leave one cell's modulus a fifth too high. The moduli are Voigt's averages, an upper bound. Neighbours are counted within 1.32 times the cation's usual distance to its three nearest anions, and their means are over the cations. The mean bond length averages each kind of bond's median. The formation energy is from the elements' crystals and molecules, whose runs had their own cutoff and k-meshes, with no correction. The electrons' responses are plain r²SCAN's. The spectrum is of independent electrons on a finer mesh, with the empty bands raised by HSE06's shift. Tauc's line is fitted where α is 30,000 to 200,000 per cm, and no gap is given where it ends well below the cells' lowest transitions. The index is at 633 nm, from ε∞ in a finite field, with that spectrum's dispersion.", "check_against_measurements": {"summary": "Against measurements on dense films and bulk glasses of oxides and oxynitrides, this method's mean error, and its root-mean-square error in a change, were: density 1% low and 5% (45 cases); Young's modulus 18% low and 21% (29 cases); index 1% high and 3% (34 cases); dielectric constant κ 3% low and 37% (76 cases); Tauc gap 13% low and 23% (31 cases, and 1 with no value). Over amorphous materials of all sorts, they were 1% high and 2% for 50 bond lengths, and 1% high and 13% for 53 coordination numbers. No formation energy or thermal conductivity was compared.", "properties": {"density": {"bar": "met", "least_change_taken_as_resolved": "12%"}, "Young's modulus": {"bar": "missed, with an error in a change of 21% (23% among films), against a bar of 11% and 64% for predicting no change", "least_change_taken_as_resolved": "26%"}, "refractive index": {"bar": "missed, with an error in a change of 4.1% among films, against a bar of 3.5% and 19% for predicting no change", "least_change_taken_as_resolved": "7%"}, "dielectric constant κ": {"bar": "missed, with an error in a change of 37% (45% among films), against a bar of 15% and 90% for predicting no change", "least_change_taken_as_resolved": "57%"}, "Tauc gap": {"bar": "missed, with an error in a change of 23%, against a bar of 9% and 39% for predicting no change", "least_change_taken_as_resolved": "26%"}, "mean bond length": {"bar": "missed, with an error in a change of 2.7% among films, against a bar of 2% and 22% for predicting no change", "least_change_taken_as_resolved": "4%"}, "mean coordination number": {"bar": "missed, with an error in a change of 13% (15% among films), against a bar of 10% and 69% for predicting no change", "least_change_taken_as_resolved": "17%"}}}, "atoms_in_the_cell": {"B": 20, "Mg": 9, "O": 57, "Y": 12}, "density_g_per_cm3": 3.561, "youngs_modulus_gpa": 83.755, "mean_coordination": 4.732, "mean_bond_length_angstrom": 1.962, "formation_energy_ev_per_atom": -3.079, "static_dielectric_constant": 11.409, "refractive_index": 1.721, "tauc_gap_ev": 6.584, "bulk_modulus_gpa": 65.293, "shear_modulus_gpa": 32.559, "electronic_dielectric_constant": 2.912, "hse06_gap_between_levels_at_gamma_ev": 6.144, "failures": [], "structure_from_the_learned_potential": {"cubic_cell_side_angstrom": 10.445, "positions_angstrom": {"B": [[4.385, 9.502, 5.391], [3.143, 7.564, 6.499], [5.553, 9.217, 8.926], [9.975, 3.857, 0.132], [9.791, 10.07, 2.152], [7.647, 6.015, 4.527], [8.167, 3.719, 3.602], [9.557, 9.24, 5.42], [10.168, 7.037, 5.426], [10.263, 2.129, 6.613], [5.741, 3.475, 8.11], [7.842, 10.049, 9.247], [5.887, 6.617, 1.918], [2.37, 7.631, 1.656], [4.408, 3.177, 5.128], [4.878, 10.274, 2.844], [9.313, 6.391, 9.326], [2.437, 5.262, 7.351], [2.264, 4.095, 3.101], [4.788, 2.504, 10.297]], "Mg": [[7.53, 1.546, 1.301], [6.468, 4.647, 6.215], [1.272, 9.047, 3.718], [4.896, 9.018, 0.932], [9.599, 1.811, 9.427], [9.921, 4.875, 7.557], [2.604, 1.686, 4.809], [0.37, 4.034, 5.169], [9.921, 8.48, 10.398]], "O": [[10.019, 5.781, 5.809], [3.377, 7.806, 0.736], [9.253, 8.839, 1.868], [8.897, 6.566, 0.186], [8.257, 9.468, 5.06], [4.498, 9.747, 9.581], [1.49, 4.368, 7.045], [2.895, 5.337, 8.637], [2.933, 6.176, 6.374], [3.845, 8.063, 5.438], [1.129, 7.297, 1.144], [5.938, 4.8, 8.234], [3.546, 2.424, 0.378], [2.591, 7.814, 2.972], [6.345, 7.687, 1.123], [4.814, 2.776, 8.92], [7.044, 6.574, 5.63], [5.073, 9.716, 4.087], [8.237, 0.562, 10.088], [0.244, 9.915, 5.175], [10.11, 1.204, 7.647], [5.923, 2.436, 0.557], [10.275, 3.825, 9.224], [8.969, 0.68, 2.4], [0.254, 7.423, 4.232], [9.493, 3.237, 6.502], [6.076, 10.348, 2.089], [3.732, 10.343, 2.124], [4.507, 2.251, 4.112], [8.538, 8.934, 8.932], [1.517, 5.027, 3.797], [7.575, 4.612, 4.539], [8.38, 5.998, 8.383], [6.578, 10.165, 8.573], [8.199, 6.661, 3.473], [4.9, 4.453, 4.942], [9.664, 8.088, 6.277], [1.12, 9.332, 9.525], [0.37, 4.417, 1.05], [5.818, 7.899, 8.689], [1.948, 2.761, 3.205], [3.379, 4.606, 2.502], [2.578, 8.269, 7.472], [0.895, 1.765, 0.062], [0.73, 10.285, 2.2], [8.968, 3.008, 0.553], [0.886, 1.977, 5.745], [2.665, 1.107, 8.395], [7.354, 2.911, 2.91], [3.246, 10.419, 5.647], [9.522, 3.834, 3.462], [6.25, 2.777, 7.077], [5.489, 6.947, 3.163], [0.131, 6.636, 8.923], [3.674, 2.785, 6.209], [5.403, 9.604, 6.405], [5.928, 5.37, 1.355]], "Y": [[7.279, 8.754, 3.159], [2.079, 3.137, 9.084], [7.338, 8.352, 6.947], [6.706, 6.177, 9.83], [2.123, 7.303, 9.429], [0.11, 2.248, 2.123], [1.35, 10.216, 7.279], [3.629, 6.208, 4.114], [2.42, 0.271, 0.227], [5.238, 3.441, 2.419], [10.175, 6.075, 2.454], [4.653, 1.063, 7.282]]}}, "structure_relaxed_by_dft": {"cubic_cell_side_angstrom": 10.402, "positions_angstrom": {"B": [[4.293, 9.435, 5.246], [3.127, 7.534, 6.44], [5.511, 9.179, 8.834], [9.791, 3.9, 0.157], [9.891, 9.931, 2.165], [7.558, 6.046, 4.491], [8.194, 3.671, 3.646], [9.52, 9.277, 5.405], [10.237, 7.075, 5.413], [10.139, 2.187, 6.533], [5.898, 3.341, 8.201], [7.769, 10.066, 9.176], [6.005, 6.445, 1.978], [2.459, 7.55, 1.584], [4.307, 3.143, 5.278], [4.882, 10.241, 2.77], [9.297, 6.481, 9.161], [2.363, 5.22, 7.298], [2.288, 3.979, 2.989], [4.729, 2.53, 0.048]], "Mg": [[7.341, 1.548, 1.349], [6.445, 4.617, 6.261], [1.613, 9.178, 3.874], [4.897, 8.959, 0.901], [9.405, 1.877, 9.373], [9.823, 4.923, 7.476], [2.532, 1.667, 4.741], [0.359, 4.062, 5.128], [9.958, 8.433, 10.335]], "O": [[9.959, 5.814, 5.719], [3.484, 7.657, 0.663], [9.433, 8.654, 1.886], [8.891, 6.626, 0.072], [8.192, 9.449, 5.107], [4.493, 9.748, 9.514], [1.38, 4.359, 6.984], [2.858, 5.238, 8.573], [2.815, 6.162, 6.343], [3.855, 7.958, 5.366], [1.22, 7.202, 1.064], [6.079, 4.678, 8.332], [3.381, 2.455, 0.138], [2.674, 7.793, 2.89], [6.316, 7.662, 1.356], [5.236, 2.52, 9.113], [6.994, 6.51, 5.649], [5.085, 9.605, 3.981], [8.014, 0.66, 10.029], [0.206, 9.975, 5.115], [10.059, 1.293, 7.613], [5.62, 2.518, 1.045], [10.049, 3.882, 9.187], [8.904, 0.471, 2.359], [0.497, 7.467, 4.29], [9.339, 3.29, 6.439], [6.083, 10.346, 2.013], [3.737, 10.286, 2.041], [4.461, 2.289, 4.21], [8.557, 8.996, 8.909], [1.543, 4.936, 3.708], [7.405, 4.618, 4.382], [8.33, 6.202, 8.196], [6.548, 10.084, 8.402], [8.189, 6.752, 3.519], [4.775, 4.444, 5.148], [9.705, 8.124, 6.269], [1.145, 9.281, 9.482], [0.25, 4.43, 1.072], [5.77, 7.851, 8.657], [1.904, 2.664, 3.073], [3.436, 4.476, 2.46], [2.615, 8.29, 7.408], [0.732, 1.757, 0.043], [0.823, 10.277, 2.241], [8.79, 3.031, 0.583], [0.783, 2.066, 5.628], [2.59, 1.065, 8.311], [7.496, 2.69, 3.061], [2.994, 10.19, 5.238], [9.518, 3.914, 3.503], [6.214, 2.735, 7.022], [5.453, 6.353, 3.202], [0.176, 6.629, 8.767], [3.534, 2.684, 6.311], [5.191, 9.648, 6.337], [6.282, 5.284, 1.291]], "Y": [[7.454, 8.951, 3.064], [1.891, 3.086, 8.955], [7.387, 8.255, 6.941], [6.731, 6.192, 9.786], [2.187, 7.262, 9.34], [10.377, 2.238, 2.133], [1.259, 10.137, 7.269], [3.484, 6.132, 4.089], [2.371, 0.352, 0.239], [5.509, 3.791, 2.872], [10.197, 6.156, 2.487], [4.649, 1.061, 7.38]]}}, "run_times": ["melt and quench on the learned potential PET-MAD-S 1.6 (with VASP's single points, to correct its pressure), 6 runs (98 atoms): 6,324 to 6,522 s each on 4 vCPUs (AMD EPYC).", "r²SCAN+rVV10 relaxation in VASP, 6 runs (98 atoms): 225 to 914 s each on 16 vCPUs (AMD EPYC, Intel Xeon).", "r²SCAN response to a field in VASP, 4 runs (98 atoms): 684 to 1,360 s each on 16 vCPUs (AMD EPYC, Intel Xeon).", "r²SCAN+rVV10 force constants in VASP, 4 runs (98 atoms): 530 to 697 s each on 16 vCPUs (AMD EPYC).", "r²SCAN+rVV10 elastic constants in VASP, 5 runs (98 atoms): 709 to 1,049 s each on 16 vCPUs (AMD EPYC, Intel Xeon).", "HSE06 levels in VASP, 4 runs (98 atoms): 83 to 221 s each on 16 vCPUs (AMD EPYC).", "r²SCAN optical spectrum in VASP, 4 runs (98 atoms): 381 to 600 s each on 16 vCPUs (AMD EPYC, Intel Xeon).", "r²SCAN+rVV10 elastic constants in VASP, with no result: 666 s on 16 vCPUs (Intel Xeon)."]}